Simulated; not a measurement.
{"formula": "CoRh3", "space_group": "Pm-3m", "property": "band gap", "method": {"name": "HSE06, without phonons or spin–orbit coupling", "program": "dft", "known_error": "In our tests HSE06 closed several narrow gaps, of up to 0.3 eV, and an optical one of 0.75 eV. A zero can also be false where the real crystal has a lower symmetry."}, "notes": ["The remaining notes are on the crystal's structure and ground state.", "r²SCAN puts the magnetic metals Cr, Fe and Co too low in energy beside many of their compounds, so one that has been made can seem unstable, most of all where that element is among its competing phases.", "r²SCAN can give a metal moments that are too large, or that the real one lacks, and can choose the wrong order."], "caution": "The crystal's structure or ground state is in some doubt; see the notes after the results.", "values": {"band_gap_eV": 0.0}, "structure": {"cell": {"a": 3.759}, "sites": [["Co", "1a", 0, 0, 0], ["Rh", "3c", 0, 0.5, 0.5]], "relaxed_in": "r²SCAN", "starting_structure": "a calculated one from the Open Quantum Materials Database"}, "ground_state": {"method": "r²SCAN", "program": "dft", "energy_above_hull_meV_per_atom": 35, "band_gap_eV": 0.0, "magnetic_order": "ferromagnetic"}, "notes_on_the_results": {"notes": ["Neither spin has a gap at the Fermi level in HSE06.", "The remaining notes are on the crystal's structure and ground state.", "Another structure of this formula, one built by analogy with a form of FeRh₃, in space group P6_3/mmc, lies 19 meV per atom below the crystal."]}, "run_times": {"this_property": ["HSE06 single point with band energies (4 atoms, 256 k-points, bands at 2 k-points, spin-polarised): 2.1 min on 16 vCPUs (AMD EPYC).", "HSE06 single point (4 atoms, 256 k-points, spin-polarised): 13 s on 16 vCPUs (AMD EPYC).", "Together these used 37 vCPU-minutes."]}}